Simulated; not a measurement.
{"formula": "Cd4Al6O12S", "space_group": "I-43m", "property": "Raman spectrum", "method": {"name": "harmonic modes at Γ, from force constants, Born charges and Raman tensors by perturbation theory in r²SCAN, with Placzek's formula for a powder's areas at 532 nm and 300 K, off resonance", "program": "The DFT code, with our own scripts for the modes, their symmetries and their areas", "known_error": "In our tests on 40 insulators, half of 110 measured Raman lines were met within 1.4%, and nine in ten within 7%; the line of largest area was the one that is measured strongest in 8 of 10 crystals (whose spectra we took from memory), and no efficiency was set against a measured one."}, "notes": ["Strongest means of largest area. Widths aren't calculated, and a narrow line may stand taller.", "Only a few kinds of bond are examined in naming a mode's motion, so it may also stretch others.", "Stability away from Γ wasn't calculated.", "The remaining notes are on the crystal's structure and ground state.", "The gap in r²SCAN is typically 20 to 30% too narrow, by our tests."], "values": {"lines_allowed_by_symmetry": 18, "strongest_line_cm-1": 121, "strongest_line_percent_of_area": 37, "strongest_line_efficiency_1e-9_per_cm_per_sr": 25, "total_efficiency_1e-9_per_cm_per_sr": 69, "lines": [{"frequency_cm-1": 92, "symmetry": "T2", "area_percent_of_strongest": 16, "kinetic_energy_and_motion": "Cd 87%"}, {"frequency_cm-1": 115, "symmetry": "E", "area_percent_of_strongest": 60, "kinetic_energy_and_motion": "Cd 97%"}, {"frequency_cm-1": 121, "symmetry": "T2", "area_percent_of_strongest": 100, "kinetic_energy_and_motion": "O 54%, Cd 26%, Al 20%"}, {"frequency_cm-1": 139, "symmetry": "A1", "area_percent_of_strongest": 6, "kinetic_energy_and_motion": "Cd 95%"}, {"frequency_cm-1": 197, "symmetry": "T2", "area_percent_of_strongest": 20, "kinetic_energy_and_motion": "O 76%"}, {"frequency_cm-1": 260, "symmetry": "E", "area_percent_of_strongest": 16, "kinetic_energy_and_motion": "O 85%"}, {"frequency_cm-1": 261, "symmetry": "T2", "area_percent_of_strongest": 1, "kinetic_energy_and_motion": "S 87%"}, {"frequency_cm-1": 263, "symmetry": "A1", "area_percent_of_strongest": 10, "kinetic_energy_and_motion": "O 96%"}, {"frequency_cm-1": 301, "symmetry": "T2", "area_percent_of_strongest": 16, "kinetic_energy_and_motion": "O 74%, Al 18%"}, {"frequency_cm-1": 421, "symmetry": "T2", "area_percent_of_strongest": "<1", "kinetic_energy_and_motion": "O 51%, Al 46%"}, {"frequency_cm-1": 430, "symmetry": "T2", "area_percent_of_strongest": 4, "kinetic_energy_and_motion": "O 53%, Al 44%"}, {"frequency_cm-1": 471, "symmetry": "E", "area_percent_of_strongest": 1, "kinetic_energy_and_motion": "O 59%, Al 39%"}, {"frequency_cm-1": 572, "symmetry": "A1", "area_percent_of_strongest": "<1", "kinetic_energy_and_motion": "O 98%"}, {"frequency_cm-1": 598, "symmetry": "E", "area_percent_of_strongest": "<1", "kinetic_energy_and_motion": "O 70%, Al 29%; stretches Al–O"}, {"frequency_cm-1": 672, "symmetry": "T2", "area_percent_of_strongest": 2, "kinetic_energy_and_motion": "Al 62%, O 38%; stretches Al–O"}, {"frequency_cm-1": 711, "symmetry": "T2", "area_percent_of_strongest": 6, "kinetic_energy_and_motion": "Al 52%, O 48%; stretches Al–O"}, {"frequency_cm-1": 819, "symmetry": "T2", "area_percent_of_strongest": 5, "kinetic_energy_and_motion": "O 72%, Al 28%; stretches Al–O"}, {"frequency_cm-1": 847, "symmetry": "E", "area_percent_of_strongest": 5, "kinetic_energy_and_motion": "O 84%, Al 16%; stretches Al–O"}], "optical_modes_by_where_symmetry_allows_them": {"Raman": "3A1 + 5E", "Raman and infrared": "10T2", "neither Raman nor infrared": "2A2 + 7T1"}, "mean_electronic_permittivity": 3.07}, "structure": {"cell": {"a": 8.843}, "sites": [["Cd", "8c", 0.1659, 0.1659, 0.1659], ["Al", "12d", 0.25, 0.5, 0], ["O", "24g", 0.1404, 0.1404, 0.4126], ["S", "2a", 0, 0, 0]], "relaxed_in": "r²SCAN", "starting_structure": "a calculated one from the Materials Project"}, "ground_state": {"method": "r²SCAN", "program": "dft", "energy_above_hull_meV_per_atom": 0, "magnetic_order": "none"}, "notes_on_the_results": {"notes": ["Polar modes are given at their transverse frequencies, with only the Raman area that is scattered within about 15 cm⁻¹ of those. Their longitudinal and oblique waves scatter at other frequencies, up to 893 cm⁻¹, and are left out of the lines, the total and the shares."]}, "run_times": {"this_property": ["r²SCAN DFPT Γ-point phonons, permittivity and Born charges with their ground state (23 atoms, 3×3×3 k-mesh, further k-points of its own for the field's response): 44 s on 16 vCPUs (AMD EPYC).", "r²SCAN DFPT Raman tensors and χ⁽²⁾ with their ground state (23 atoms, 2×2×2 k-mesh, 3×3×3 k-mesh for the density and further k-points of its own for the field's response): 44 s on 16 vCPUs (AMD EPYC).", "Together these used 23 vCPU-minutes."]}}